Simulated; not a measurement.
{"formula": "Au2In2Sn", "space_group": "Cmcm", "property": "optical response and colour of a metal", "method": {"name": "r²SCAN", "program": "dft", "known_error": "In our tests on 21 metals, its reflectance near 633 nm missed the measured one by 4 percentage points in the median, but by 19 to 28 in copper, TiN and AuAl₂, and in an earlier test by 38 in VN."}, "notes": ["The spectrum is that of independent particles, without local fields or spin–orbit coupling. The free electrons' damping isn't calculated, but taken as 0.1 eV. The transitions between bands are smeared by 0.1 eV, and their lifetimes, which would smooth peaks and dips, are left out.", "A reflectance is a flat surface's at normal incidence, and the colour is that of its mirror reflection in daylight. They and ε are means over polarisations. The film is free-standing and has that mean ε, and the sunlight is AM1.5G. The sphere is far smaller than the wavelength, and a value for a range is a mean over photon energy. The dip is the lowest clear local minimum from 390 to 750 nm, and its place is only rough.", "r²SCAN puts the filled d bands of Au too high, so any transitions from them begin too low, in a true metal by some tenths of an eV.", "The lowest plasmon is taken as the first energy at which ε₁ rises through zero with an ε₂ under 2, or under 5 if that zero is sharp. The strongest peak of energy loss can lie far higher. Over 8 eV ε₁ often grazes zero, so the plasmon can be many eV wide, and another zero could have counted. Its energy hasn't been tested against measurement."], "values": {"unscreened_plasma_energy_of_free_electrons_eV": 5.97, "least_unscreened_plasma_energy_over_polarisations_eV": 4.53, "polarisation_of_plasmon_and_onset": "along c", "lowest_plasmon_eV": 11.55, "interband_onset_eV": null, "reflectance_percent": {"450 nm": 75, "550 nm": 73, "633 nm": 71, "650 nm": 70}, "permittivity_at_633_nm": {"ε1": -16, "ε2": 29}, "dip_in_reflectance": {"wavelength_nm": 700, "reflectance_percent": 67}, "interband_ε2": {"0.5 eV": 75, "0.75 eV": 60, "1 eV": 42, "1.25 eV": 31, "1.5 eV": 26, "2 eV": 27, "3 eV": 7.8, "5 eV": 4.0}, "plasmonic_quality_−ε1/ε2_at_633_nm": 0.54, "colour_CIELAB": {"L*": 88, "a*": 0, "b*": -1, "C*": 1}, "sunlight_absorbed_by_an_opaque_piece_percent": 26, "daylight_through_a_10_nm_film_percent": 17, "width_of_hyperbolic_range_eV": 0.0, "absorption_of_a_small_sphere_in_water_um2_per_um3": {"400 to 700 nm": 11, "700 to 1350 nm": 3.6}, "mean_interband_ε2_from_800_to_2500_nm": 44}, "structure": {"cell": {"a": 4.742, "b": 21.569, "c": 4.761}, "sites": [["Au", "4c", 0, 0.0348, 0.25], ["Au", "4c", 0, 0.3233, 0.25], ["In", "4c", 0, 0.7497, 0.25], ["In", "4c", 0, 0.8992, 0.25], ["Sn", "4c", 0, 0.5998, 0.25]], "relaxed_in": "r²SCAN", "starting_structure": "a calculated one from the Alexandria database"}, "ground_state": {"method": "r²SCAN", "program": "dft", "energy_above_hull_meV_per_atom": 32, "magnetic_order": "none"}, "notes_on_the_results": {"notes": ["The free electrons' plasma energy is 5.97 eV (6.3 along a, 4.5 along b and 6.9 along c). The plasmon is given for light polarised along c, where the crystal conducts best. With the transitions between bands, the lowest plasmon lies at 11.55 eV, where that polarisation's ε₁ rises through zero and ε₂, with the free electrons' part, is 1.1.", "For light polarised along c, the ε₂ of the transitions between bands is already over 1 at 0.3 eV, the lowest energy that is looked at, so no onset is given. A clear window, in which it stays under 1 just above the plasmon, is looked for only where the plasmon lies under 5 eV.", "At 633 nm, by axis, ε is −23 + 31i along a, −6.7 + 33i along b and −17 + 23i along c. Depending on the polarisation, it reflects 76% along a, 65% along b and 72% along c, a contrast of 11 points.", "The absorption of a small sphere of it in water has no strong, clear peak between 0.5 and 5 eV, but rises to 134 μm² per μm³ by 5 eV. The sphere's plasmon needs ε₁ near −3.5 and a small ε₂.", "The remaining notes are on the crystal's structure and ground state.", "The crystal's relaxation began in space group P2_1/m with 10 atoms in the primitive cell, and ended within 0.03 Å of the higher symmetry of space group Cmcm."]}, "run_times": {"this_property": ["r²SCAN single point with independent-particle optics (10 atoms, 252 k-points, 148 bands, k·p interpolation between the k-points): 49 s on 16 vCPUs (AMD EPYC)."]}}